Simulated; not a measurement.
{"formula": "Ba6GeO2", "space_group": "C2/m", "property": "band gap", "method": {"name": "HSE06, without phonons or spin–orbit coupling", "program": "dft", "known_error": "In our tests HSE06 left no gap in two magnets that are measured to have one of about 1 eV or more."}, "notes": ["The calculation keeps the crystal's symmetry, so it could miss a gap that needs orbitals or charges to order, or atoms to pair.", "The remaining notes are on the crystal's structure and ground state.", "r²SCAN+rVV10 can give a metal moments that are too large, or that the real one lacks, and can choose the wrong order."], "caution": "The crystal's structure or ground state is in some doubt; see the notes after the results.", "structure": {"cell": {"a": 15.011, "b": 5.561, "c": 10.527, "beta": 129.14}, "sites": [["Ba", "4i", 0.0174, 0, 0.3265], ["Ba", "4i", 0.2848, 0, 0.1442], ["Ba", "4i", 0.3438, 0, 0.7871], ["Ge", "2a", 0, 0, 0], ["O", "4i", 0.1955, 0, 0.8365]], "relaxed_in": "r²SCAN+rVV10", "starting_structure": "a calculated one from the Alexandria database"}, "values": {"band_gap_eV": 0.0}, "ground_state": {"method": "r²SCAN+rVV10", "program": "dft", "energy_above_hull_meV_per_atom": 73, "band_gap_eV": 0.0, "magnetic_order": "ferromagnetic", "kind_of_order_is_decided_in_this_method": false}, "notes_on_the_results": {"notes": ["The valence and conduction bands overlap, by at least 0.25 eV.", "It isn't counted as a half-metal in HSE06: the spin of the negative moments has a gap of 0.08 eV, but the Fermi level lies at or beyond its lower edge.", "The remaining notes are on the crystal's structure and ground state.", "The magnetic order is undecided, since no order with opposed spins was tried."]}, "run_times": {"this_property": ["HSE06 single point with band energies (9 atoms, 45 k-points, bands at 14 k-points, spin-polarised): 24 min on 16 vCPUs (AMD EPYC)."]}}